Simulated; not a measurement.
{"formula": "YScGeSe", "space_group": "R3m", "property": "relaxed structure and formation energy", "method": {"name": "r²SCAN", "program": "dft", "known_error": "On compounds other than oxides and halides in our tests, it missed measured formation enthalpies by 0.06 eV per atom and volumes by 1.6% on average. Its competing phases and elements may have used any of our builds. Put on one zero, their energies agreed within 0.13 meV per atom in nine of ten, but about one magnetic run in fifty ended in another state."}, "notes": ["A learned potential took the relaxation's first steps, and DFT finished it. No distortion of lower symmetry was looked for, except any that an order of spins or orbitals brings, so the crystal may be unstable against one.", "The hull is built from a list of measured and predicted phases of these elements, in the same method. Most of those were relaxed by a learned potential and then loosely by DFT, which in a few left the potential's cell as it was.", "In our tests the cohesive energies of 22 transition metals missed by 0.4 eV per atom on average, and a compound carries its elements' errors in proportion.", "The states at the Fermi level are averaged over about 0.1 eV.", "Our list of phases has no other structure of this formula, so none was compared."], "values": {"formation_energy_eV_per_atom": -1.511, "energy_above_hull_meV_per_atom": 23, "cohesive_energy_eV_per_atom": 5.15, "band_gap_eV": 0.0, "states_at_fermi_level_per_eV_per_atom": 0.14, "unenhanced_sommerfeld_coefficient_mJ_per_K2_per_mol_of_atoms": 0.32, "density_g_per_cm3": 5.15, "volume_Å3_per_atom": 22.99, "magnetic_order": "none", "dimensions_of_bonding": 3, "is_polar": true, "nearest_neighbours_Å": {"Sc–Ge": 2.73, "Sc–Se": 2.85, "Y–Ge": 2.85}, "neighbours": {"Y": "3 Ge at 2.85 Å and 3 Se at 2.95 Å", "Sc": "3 Ge at 2.73 Å and 3 Se at 2.85 Å", "Ge": "3 Sc at 2.73 Å and 3 Y at 2.85 Å", "Se": "3 Sc at 2.85 Å and 3 Y at 2.95 Å [SeSc₃Y₃ octahedron, angles 86 to 93°]"}, "shortest_distances_of_other_pairs_Å": {"Y–Sc": 3.88}, "lowest_mixture_of_other_formulas": [{"formula": "Y2GeSe", "space_group": "I4_1/amd", "share_of_atoms": 0.5, "formation_energy_eV_per_atom": -1.643, "structure_is_by_analogy": true}, {"formula": "Sc3GeSe2", "space_group": "Immm", "share_of_atoms": 0.375, "formation_energy_eV_per_atom": -1.603, "structure_is_from": "OQMD"}, {"formula": "ScGe", "space_group": "Cmcm", "share_of_atoms": 0.125, "formation_energy_eV_per_atom": -0.895, "structure_is_from": "the Materials Project"}], "energy_above_that_mixture_meV_per_atom": 23}, "structure": {"cell": {"a": 4.007, "c": 19.845}, "sites": [["Y", "3a", 0, 0, 0], ["Sc", "3a", 0, 0, 0.4903], ["Ge", "3a", 0, 0, 0.7505], ["Se", "3a", 0, 0, 0.2412]], "relaxed_in": "r²SCAN", "before_relaxation": {"source": "a calculated one from the Alexandria database", "space_group": "R3m", "cell": {"a": 4.012, "c": 19.863}, "sites": [["Y", "3a", 0, 0, 0], ["Sc", "3a", 0, 0, 0.4917], ["Ge", "3a", 0, 0, 0.7513], ["Se", "3a", 0, 0, 0.2415]]}}, "notes_on_the_results": {"notes": ["Through its 3 Se, Y shares edges with 3 Sc, and corners with 6 Y (Y–Se–Y 86°) and 3 Sc. Through its 3 Se, Sc shares edges with 3 Y, and corners with 3 Y and 6 Sc (Sc–Se–Sc 89°). That count leaves out Ge.", "The formation energy is relative to hcp Y (ferromagnetic in r²SCAN, unlike the real metal; the moments lower that metal by about 40 meV per Y atom), hcp Sc (ferromagnetic in r²SCAN, unlike the real metal; the moments lower that metal by about 40 meV per Sc atom), diamond Ge and trigonal Se.", "No lower state came from starting with parallel spins.", "Its electrons could fill whole bands, but these overlap the next by at least 0.91 eV."]}, "run_times": {"relaxation_and_ground_state": ["The learned potential PET-MAD, first guess at the structure, which DFT may not use (4 atoms): 14 s on 4 vCPUs (Intel Xeon).", "r²SCAN single point, 4 runs (4 atoms): from 6 s (392 k-points, light settings) to 11 s (392 k-points, spin-polarised, light settings) on 4 vCPUs (AMD EPYC), summing to 33 s.", "r²SCAN relaxation (4 atoms, 500 k-points, 6 steps): 16 s on 4 vCPUs (AMD EPYC).", "r²SCAN relaxation (4 atoms, 2,704 k-points, 5 steps): 16 s on 16 vCPUs (AMD EPYC).", "r²SCAN single point with band energies (4 atoms, 500 k-points, bands at 213 k-points): 13 s on 4 vCPUs (AMD EPYC).", "Together these used 9.3 vCPU-minutes."]}}